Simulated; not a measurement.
{"formula": "TiPt8Cu2", "space_group": "C2/m", "property": "orbital make-up of the electronic states", "method": {"name": "r²SCAN, with Löwdin's projections of the states", "program": "our DFT code", "known_error": "In our tests on 61 crystals, our DFT code and VASP agreed within 0.05 eV on a centre and 1 point on a share nine times in ten, but another choice of orbitals often changes a share by 10 to 60% of itself, and typically moves a centre by 0.1 eV, or by 0.3 for an early metal's d and 0.7 for a metal's p."}, "notes": ["Our DFT code projects the states on free atoms' orbitals, made orthogonal by Löwdin's method, and our own script averages over energy, so counts and shares are approximate.", "A shell's centre is the mean energy of the middle 80% of its filled states, over all its element's atoms, and its marks are the means around their 10% and 90% points. Its count includes its share of the bonds, so a formally empty shell has one too.", "Energies are from the Fermi level, and states are counted down to −12 eV, or −17 for Ti 3d. A shell may have gaps between its marks, so its centre is a mean and needn't be a level. Weight in a distant band can pull a mark far out, and the centre too.", "Densities of states are of both spins, and are converged to about 5%, except beside narrow peaks and in dips. Those at the Fermi level are averaged over about 0.1 eV, so beside a steep edge they take in its tail.", "The rest of the states lies in shells that aren't named, such as most elements' outer s, or in no orbital, as between the atoms. Most metals' empty p shells aren't projected on, so their neighbours' counts and shares take in part of that weight.", "These states are calculated without spin–orbit coupling, which would split Pt 5d."], "values": {"filled_shells": {"Ti 3d": {"electrons_per_atom": 2.7, "centre_eV": -3.11, "lower_mark_eV": -6.1, "upper_mark_eV": -0.8}, "Pt 5d": {"electrons_per_atom": 9.0, "centre_eV": -3.56, "lower_mark_eV": -6.1, "upper_mark_eV": -0.9}, "Cu 3d": {"electrons_per_atom": 9.7, "centre_eV": -2.46, "lower_mark_eV": -4.2, "upper_mark_eV": -1.2}}, "states_at_the_fermi_level_per_eV_per_atom": 0.78, "mean_states_per_eV_per_atom_in_ranges_from_the_fermi_level": {"−1.5 to 0 eV": 1.08, "−0.3 to 0 eV": 0.72, "0 to 0.3 eV": 0.78, "0 to 1.5 eV": 0.57}, "shares_at_the_fermi_level_percent": {"Pt 5d": 78, "Ti 3d": 7, "Cu 3d": 5, "the rest": 11}, "states_at_the_fermi_level_per_eV_per_atom_of_its_element": {"Ti 3d": 0.59, "Pt 5d": 0.84, "Cu 3d": 0.2}}, "structure": {"cell": {"a": 13.916, "b": 3.91, "c": 6.168, "beta": 106.35}, "sites": [["Ti", "2a", 0, 0, 0], ["Pt", "4i", 0.0952, 0, 0.4476], ["Pt", "4i", 0.1816, 0, 0.9176], ["Pt", "4i", 0.3641, 0, 0.8166], ["Pt", "4i", 0.453, 0, 0.2736], ["Cu", "4i", 0.2741, 0, 0.3674]], "relaxed_in": "r²SCAN", "starting_structure": "a calculated one from the Alexandria database"}, "ground_state": {"method": "r²SCAN", "program": "our DFT code", "energy_above_hull_meV_per_atom": 53, "magnetic_order": "none"}, "notes_on_the_results": {"notes": ["Within 1.5 eV of the Fermi level the density of states, per eV and atom and averaged over about 0.1 eV, is highest (1.54) at the lower end of that range. Within 1.5 eV of the Fermi level it is lowest (0.46) at +0.95 eV."]}, "run_times": {"this_property": ["Our DFT code, r²SCAN single point with density of states (11 atoms, 600 k-points, 3,564-point k-mesh for the density of states): 3.2 min on 16 vCPUs (Intel Xeon)."]}}